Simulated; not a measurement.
{"formula": "CoC4O4·4H2O", "space_group": "C2/c", "property": "band gap", "method": {"name": "HSE06, without phonons or spin–orbit coupling", "program": "dft", "known_error": "In our tests on 44 magnetic insulators of 3d metals, HSE06 missed the measured gap, mostly an edge of absorption, by 0.7 eV on average, and was usually too wide."}, "notes": ["Excitations within a partly filled d shell can absorb light far below this gap.", "Coordinates of k are in the reciprocal axes of the conventional cell.", "The remaining notes are on the crystal's structure and ground state.", "r²SCAN+U+rVV10 can choose the wrong magnetic order, or give one to a crystal that really has none."], "caution": "The crystal's structure or ground state is in some doubt; see the notes after the results.", "structure": {"cell": {"a": 8.705, "b": 13.461, "c": 6.577, "beta": 99.26}, "sites": [["Co", "4c", 0.25, 0.25, 0], ["H", "8f", 0.1012, 0.2498, 0.6089], ["H", "8f", 0.1374, 0.125, 0.2468], ["H", "8f", 0.1497, 0.0653, 0.0495], ["H", "8f", 0.2027, 0.1517, 0.6238], ["C", "8f", 0.0252, 0.425, 0.9968], ["C", "8f", 0.1168, 0.483, 0.5028], ["O", "8f", 0.0501, 0.3336, 0.9931], ["O", "8f", 0.1205, 0.1312, 0.0979], ["O", "8f", 0.1858, 0.2139, 0.6938], ["O", "8f", 0.2568, 0.4607, 0.5048]], "relaxed_in": "r²SCAN+U+rVV10 (U = 2.3 eV on Co)", "starting_structure": "a measured one from the Crystallography Open Database"}, "values": {"band_gap_eV": 3.41, "gap_type": "direct", "valence_top_at": "zone-boundary point k = (0, 1, 0)", "conduction_bottom_at": "zone-boundary point k = (0, 1, 0)", "least_direct_gap_eV": 3.41, "sizes_of_the_largest_moments_within_atomic_spheres_μB": {"Co": 2.65}}, "ground_state": {"method": "r²SCAN+U+rVV10", "program": "dft", "energy_above_hull_meV_per_atom": 148, "band_gap_eV": 2.68, "magnetic_order": "antiferromagnetic", "kind_of_order_is_decided_in_this_method": false}, "notes_on_the_results": {"notes": ["The remaining notes are on the crystal's structure and ground state.", "The magnetic order is undecided, since the lowest states are too close to rank with confidence.", "The gap depends on the order: in r²SCAN+U+rVV10 and on the same k-points, another state, with a net moment of 3.0 μB per formula unit, has a gap that is 0.09 eV narrower."]}, "run_times": {"this_property": ["HSE06 single point with band energies (42 atoms, 24 k-points, bands at 4 k-points, spin-polarised): 2.1 min on 16 vCPUs (AMD EPYC)."]}}